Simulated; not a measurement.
{"formula": "C15H14BrCuN3O2", "space_group": "P-1", "property": "magnetic ground state among collinear orders", "method": {"name": "r²SCAN+rVV10", "program": "dft", "known_error": "On insulators without a U in our tests, it told rightly whether a magnet has a net moment or is an antiferromagnet in 124 of 135, missed measured ordered moments by 0.4 μB on average, and gave an order to 9 of 22 that really have none. Its competing phases and elements may have used any of our builds. Put on one zero, their energies agreed within 0.13 meV per atom in nine of ten, but about one magnetic run in fifty ended in another state."}, "notes": ["The moments are spins alone, and a site's is that within a sphere whose radius is about 0.4 of its atom's shortest bond.", "A label such as N1 counts that element's sites, in the structure's order.", "r²SCAN binds monovalent Cu in oxides too weakly against divalent Cu and the metal, by about 0.1 eV for each Cu atom in our test against measurement. So it makes Cu₂O unstable against CuO and Cu, though the real one is stable. r²SCAN binds monovalent Cu in halides too weakly against divalent Cu and the metal, by 0.3 to 0.5 eV for each Cu atom in our tests against measurement. So it makes the real CuCl, CuBr and CuI unstable, and halides with less Cu too stable.", "Without a U, the gap in r²SCAN+rVV10 of a compound with moments on an open d shell can be several times too narrow."], "caution": "Some of these results are doubtful; see the notes after them.", "structure": {"cell": {"a": 7.952, "b": 9.471, "c": 10.101, "alpha": 92.07, "beta": 90.9, "gamma": 94.28}, "sites": [["N", "2i", 0.128, 0.3953, 0.3139], ["N", "2i", 0.1707, 0.3891, 0.5647], ["N", "2i", 0.2721, 0.5805, 0.0375], ["H", "2i", 0.0213, 0.187, 0.3297], ["H", "2i", 0.0782, 0.851, 0.1965], ["H", "2i", 0.1218, 0.6823, 0.6478], ["H", "2i", 0.1504, 0.8617, 0.4378], ["H", "2i", 0.1552, 0.3219, 0.8881], ["H", "2i", 0.1436, 0.1185, 0.0105], ["H", "2i", 0.1629, 0.566, 0.9816], ["H", "2i", 0.2028, 0.8875, 0.9035], ["H", "2i", 0.282, 0.1952, 0.2259], ["H", "2i", 0.3144, 0.4708, 0.7245], ["H", "2i", 0.3955, 0.6923, 0.8908], ["H", "2i", 0.4701, 0.039, 0.3367], ["H", "2i", 0.4741, 0.1922, 0.7685], ["H", "2i", 0.4768, 0.3413, 0.97], ["Cu", "2i", 0.3001, 0.491, 0.4242], ["C", "2i", 0.0077, 0.7835, 0.2637], ["C", "2i", 0.0095, 0.2946, 0.3714], ["C", "2i", 0.0442, 0.2975, 0.518], ["C", "2i", 0.0477, 0.7904, 0.3978], ["C", "2i", 0.1218, 0.4236, 0.1877], ["C", "2i", 0.1233, 0.3117, 0.7834], ["C", "2i", 0.2098, 0.396, 0.6944], ["C", "2i", 0.2286, 0.0508, 0.058], ["C", "2i", 0.2616, 0.9213, -0.0018], ["C", "2i", 0.2679, 0.5304, 0.1577], ["C", "2i", 0.3041, 0.0933, 0.1797], ["C", "2i", 0.3693, 0.8334, 0.0602], ["C", "2i", 0.3998, 0.6903, -0.0012], ["C", "2i", 0.4111, 0.0057, 0.2421], ["C", "2i", 0.4435, 0.8764, 0.1826], ["O", "2i", 0.0201, 0.3725, 0.1005], ["O", "2i", 0.378, 0.5639, 0.2462], ["Br", "2i", 0.4421, 0.6841, 0.5524]], "relaxed_in": "r²SCAN+rVV10", "starting_structure": "a measured one from the Crystallography Open Database"}, "values": {"magnetic_order": "ferromagnetic", "kind_of_order_is_decided_in_this_method": false, "net_moment_μB_per_formula_unit": 1.0, "magnetisation_T": 0.031, "site_moments_μB": {"N1": 0.07, "N2": 0.07, "Cu": 0.62, "O2": 0.06, "Br": 0.04}, "list_of_orders": [{"order": "spins opposed in none of the Cu–Cu pairs at 3.50 Å, none at 5.05 Å, all at 9.19 Å and all at 9.47 Å", "energy_meV_per_magnetic_atom": 0.0}, {"order": "spins opposed in none of the Cu–Cu pairs at 3.50 Å, all at 5.05 Å, all at 9.19 Å and all at 9.47 Å", "energy_meV_per_magnetic_atom": 0.0}, {"order": "spins opposed in none of the Cu–Cu pairs at 3.50 Å, all at 5.05 Å, all at 9.19 Å and none at 9.47 Å", "energy_meV_per_magnetic_atom": 0.0}, {"order": "parallel spins", "energy_meV_per_magnetic_atom": 0}, {"order": "spins opposed in all of the Cu–Cu pairs at 3.50 Å, all at 5.05 Å, none at 9.19 Å and all at 9.47 Å", "energy_meV_per_magnetic_atom": 0.1}]}, "ground_state": {"method": "r²SCAN+rVV10", "program": "dft", "energy_above_hull_meV_per_atom": 206}, "notes_on_the_results": {"notes": ["By their coarse meshes of k-points, the list's energies can be several meV off.", "The lowest orders that were compared lie within 1 meV per magnetic atom of each other, so in this method the crystal would order only below about 10 K, if at all, unless other pairs of spins couple more strongly.", "The magnetic order is undecided, since the lowest states are too close to rank with confidence. One of them has opposed spins and no net moment, and the values are for another.", "This is the lowest state found from 17 collinear starts. The list's distances and energies, per Cu, are from rougher runs with fewer k-points, on the structure relaxed from parallel spins. With the full k-points, and relaxed only where that promised a gain, the best other state lies within 0.1 meV per Cu of it. In the rougher runs, an opposed order at +0.2 meV per Cu has a gap in r²SCAN+rVV10 that is 0.10 eV wider than parallel spins'. The list leaves out further states, from 0.0 up."]}}